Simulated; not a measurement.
{"material": "amorphous Be₀.₅Si₀.₅O₁.₂₉N₀.₁₄ on Si", "family": "amorphous insulators on silicon, germanium and other cubic channels", "design": {"channel": "Si", "host": "Be", "guest": "Si", "share": 0.5, "nitrogen": 0.1}, "what": "one periodic stack of amorphous Be₀.₅Si₀.₅O₁.₂₉N₀.₁₄ and Si(001), with two interfaces", "formula": "Be30N10O91Si118", "method": "A stack is periodic, with two abrupt interfaces on Si(001), and has no native oxide, interlayer, hydrogen or fixed charge. The insulator has just enough extra anions to take the electrons of the faces' cut bonds. The insulator was melted and quenched between the faces by the learned potential PET-MAD, with every mass set to 25 u, under restraints that keep the channel whole, its back bonds free of anions, the anions apart and the film unpolarised. Then r²SCAN relaxed it for up to about eight steps at one k-point, with the channel's inner planes held, and lined up the two sides by the potentials at their atoms. The insulator's edges are medians over 6 cells of the glass alone, which PET-MAD quenched and r²SCAN relaxed. They are from PBE0 with 1/ε∞ of exact exchange, in one snapshot of PET-MAD's zero-point and 300 K vibrations. The channel's edges are HSE06's at r²SCAN's lattice, with the valence edge raised as spin–orbit coupling raises r²SCAN's. The code is our DFT code, but for the channel's lattice and spin–orbit shift and the glass's ε∞, which are VASP's.", "check_against_measurements": {"summary": "This method failed its check, against internal photoemission from one group on 12 channels and photoemission from seven groups on silicon. Between channels, a change in the insulator's conduction edge over the channel's valence edge was 0.68 eV off (root mean square), where 0.5 was allowed and predicting no change gives 0.70. A change of insulator was 0.69 eV off for electrons, against 0.64, and 0.87 for holes, against 0.92. Without silica, both were about twice as far off as predicting no change. Against internal photoemission, the conduction edges of insulators other than silica lay 0.5 eV too low on silicon, on average, and 0.5 eV too high on germanium. Barriers for holes were 0.7 eV too high on average, and Al₂O₃'s and HfO₂'s on silicon 0.9 to 2.3 eV too high. Nine of the alloy channels weren't compared, SiGe among them. The channel's gap, which the barrier for electrons subtracts, is unchecked, as are the density, the permittivity and the bonds.", "properties": {}}, "caveats": ["The potential feels no long-range field, and it sets where the ions near the interface end up, and so the interface's dipole. Melting eight pairs again in r²SCAN moved their mean barriers by up to 0.7 eV, and the standard errors leave that out.", "A stack has a gap if r²SCAN gives it over 0.3 eV at its one k-point. The others are averaged in, and the mean is unsound if they are the majority.", "By our own rule, a cell is partly crystallised if its cations' strongest Bragg peak is over half a perfect crystal's. Glassy ones have 0.15 to 0.4 of it, and some lie between.", "The hybrid's gaps of these glasses can miss those of real films by about 2 eV either way. Silica's is 9.9 eV against a measured 8.9 (Afanas'ev and Stesmans, 2000)."], "against_photoemission": "This very pair wasn't compared. In the check's Si₀.₆Hf₀.₄O₂ on Si, the insulator's conduction edge over the channel's valence edge is 0.28 eV above one group's measured value, and the barrier for holes is 1.22 eV above one group's measured value. In the check's SiO₂ on Si, the insulator's conduction edge over the channel's valence edge is 0.11 eV below the median of 3 series of measurements (whose values span 0.2 eV), and the barrier for holes is 1.13 eV above the median of 5 series of measurements (whose values span 0.5 eV). Nitrogen moves the valence edge, and this design may miss by another amount.", "this_stack": {"electron_barrier_ev": 3.312, "hole_barrier_ev": 3.852, "r2scan_gap_at_one_k_point_ev": 0.959}, "mean_of_all_stacks": {"electron_barrier_ev": 2.54, "hole_barrier_ev": 4.624, "percent_with_a_gap": 90.0}, "partly_crystallised": false, "strongest_bragg_peak_of_the_cations": 0.159, "mean_atom_of_the_channel_faces": {"bonds_to_insulator_anions": 1.938, "bonds_to_insulator_cations": 0.0, "bonds_along_the_face": 0.0, "share_with_under_four_bonds": 0.062}, "largest_force_left_ev_angstrom": 0.07, "quench_ps": 13.8, "structure_from_learned_potential": {"lattice_angstrom": [[10.88, 0.0, 0.0], [0.0, 10.88, 0.0], [0.0, 0.0, 32.616]], "sites_fractional": [["Si", 0.9906, 0.9685, 0.4308], ["Si", 0.3005, 0.3062, 0.4155], ["Si", 0.004, 0.5049, 0.4061], ["Si", 0.199, 0.6952, 0.4078], ["Si", 0.5062, 0.0095, 0.426], ["Si", 0.8063, 0.2934, 0.4129], ["Si", 0.5033, 0.501, 0.4044], ["Si", 0.7103, 0.7068, 0.4227], ["Si", 0.1368, 0.3745, 0.3722], ["Si", 0.3783, 0.1286, 0.3794], ["Si", 0.1186, 0.8754, 0.3799], ["Si", 0.3705, 0.6279, 0.3702], ["Si", 0.6379, 0.3681, 0.3719], ["Si", 0.8895, 0.1165, 0.3812], ["Si", 0.6225, 0.8729, 0.3828], ["Si", 0.8652, 0.6334, 0.3748], ["Si", 0.0043, 0.2434, 0.3347], ["Si", 0.249, 0.002, 0.3372], ["Si", 0.9973, 0.7543, 0.3345], ["Si", 0.2495, 0.5006, 0.33], ["Si", 0.5025, 0.2442, 0.3338], ["Si", 0.7508, 1.0, 0.3382], ["Si", 0.5026, 0.7587, 0.3345], ["Si", 0.7519, 0.5031, 0.3318], ["Si", 0.125, 0.125, 0.2919], ["Si", 0.375, 0.375, 0.2919], ["Si", 0.125, 0.625, 0.2919], ["Si", 0.375, 0.875, 0.2919], ["Si", 0.625, 0.125, 0.2919], ["Si", 0.875, 0.375, 0.2919], ["Si", 0.625, 0.625, 0.2919], ["Si", 0.875, 0.875, 0.2919], ["Si", 0.0, 0.0, 0.2502], ["Si", 0.25, 0.25, 0.2502], ["Si", 0.0, 0.5, 0.2502], ["Si", 0.25, 0.75, 0.2502], ["Si", 0.5, 0.0, 0.2502], ["Si", 0.75, 0.25, 0.2502], ["Si", 0.5, 0.5, 0.2502], ["Si", 0.75, 0.75, 0.2502], ["Si", 0.125, 0.375, 0.2085], ["Si", 0.375, 0.125, 0.2085], ["Si", 0.125, 0.875, 0.2085], ["Si", 0.375, 0.625, 0.2085], ["Si", 0.625, 0.375, 0.2085], ["Si", 0.875, 0.125, 0.2085], ["Si", 0.625, 0.875, 0.2085], ["Si", 0.875, 0.625, 0.2085], ["Si", 0.0, 0.25, 0.1668], ["Si", 0.25, 0.0, 0.1668], ["Si", 0.0, 0.75, 0.1668], ["Si", 0.25, 0.5, 0.1668], ["Si", 0.5, 0.25, 0.1668], ["Si", 0.75, 0.0, 0.1668], ["Si", 0.5, 0.75, 0.1668], ["Si", 0.75, 0.5, 0.1668], ["Si", 0.125, 0.125, 0.1251], ["Si", 0.375, 0.375, 0.1251], ["Si", 0.125, 0.625, 0.1251], ["Si", 0.375, 0.875, 0.1251], ["Si", 0.625, 0.125, 0.1251], ["Si", 0.875, 0.375, 0.1251], ["Si", 0.625, 0.625, 0.1251], ["Si", 0.875, 0.875, 0.1251], ["Si", 0.0035, 0.9986, 0.0817], ["Si", 0.2506, 0.2482, 0.0814], ["Si", 0.0037, 0.4936, 0.0845], ["Si", 0.2529, 0.7506, 0.0803], ["Si", 0.4962, 0.001, 0.0833], ["Si", 0.7544, 0.2477, 0.0851], ["Si", 0.4987, 0.5019, 0.0812], ["Si", 0.75, 0.7489, 0.0832], ["Si", 0.1244, 0.3719, 0.0394], ["Si", 0.368, 0.1178, 0.0388], ["Si", 0.129, 0.8805, 0.0371], ["Si", 0.378, 0.6252, 0.0353], ["Si", 0.6313, 0.3708, 0.0444], ["Si", 0.8772, 0.126, 0.0417], ["Si", 0.6266, 0.8789, 0.0426], ["Si", 0.8759, 0.6156, 0.0449], ["Si", 0.9809, 0.2622, 0.9973], ["Si", 0.2679, 0.9817, 0.988], ["Si", 0.0119, 0.7271, 0.0054], ["Si", 0.2162, 0.5233, 0.9973], ["Si", 0.5219, 0.2289, 0.0054], ["Si", 0.7282, 0.0268, 0.0019], ["Si", 0.4889, 0.7822, 0.9984], ["Si", 0.7775, 0.4695, 0.0025], ["O", 0.2355, 0.2346, 0.4527], ["O", 0.169, 0.4751, 0.797], ["O", 0.8186, 0.8243, 0.8995], ["Be", 0.7454, 0.0676, 0.8358], ["Si", 0.7111, 0.8098, 0.866], ["O", 0.3827, 0.4624, 0.7648], ["O", 0.9213, 0.9435, 0.7138], ["O", 0.6674, 0.9227, 0.6961], ["Be", 0.1628, 0.1569, 0.753], ["O", 0.7862, 0.6519, 0.6009], ["Si", 0.1176, 0.0906, 0.8386], ["Si", 0.4673, 0.428, 0.8036], ["O", 0.5928, 0.721, 0.5487], ["O", 0.6579, 0.8604, 0.6171], ["Si", 0.4949, 0.6983, 0.8334], ["N", 0.5191, 0.5541, 0.505], ["Be", 0.1052, 0.8061, 0.8412], ["Si", 0.5184, 0.5877, 0.5556], ["O", 0.0275, 0.4661, 0.9035], ["Be", 0.7301, 0.2573, 0.8882], ["O", 0.9178, 0.7365, 0.533], ["O", 0.5892, 0.3618, 0.7859], ["O", 0.6053, 0.4934, 0.5838], ["Si", 0.0007, 0.0612, 0.6987], ["O", 0.2518, 0.6681, 0.6398], ["O", 0.4016, 0.3323, 0.8336], ["O", 0.0198, 0.203, 0.9512], ["O", 0.1779, 0.1774, 0.524], ["Si", 0.7031, 0.2274, 0.625], ["Si", 0.0467, 0.5067, 0.7065], ["O", 0.035, 0.6123, 0.6726], ["O", 0.6342, 0.3395, 0.6466], ["O", 0.0815, 0.0483, 0.4604], ["N", 0.5723, 0.7466, 0.8771], ["O", 0.7758, 0.7907, 0.7495], ["Si", 0.322, 0.2517, 0.8639], ["Si", 0.2437, 0.4165, 0.7575], ["Si", 0.9039, 0.4508, 0.8745], ["O", 0.4994, 0.5502, 0.8293], ["Be", 0.9769, 0.2023, 0.6242], ["O", 0.2324, 0.2722, 0.7558], ["N", 0.7677, 0.5233, 0.88], ["Si", 0.4947, 0.024, 0.5211], ["Be", 0.5715, 0.8446, 0.5753], ["O", 0.9263, 0.7738, 0.9675], ["Be", 0.8677, 0.4859, 0.7759], ["O", 0.4449, 0.4964, 0.6481], ["O", 0.0375, 0.6804, 0.5938], ["O", 0.849, 0.2621, 0.6186], ["O", 0.3815, 0.8832, 0.9878], ["N", 0.9336, 0.498, 0.825], ["O", 0.8344, 0.0934, 0.8044], ["O", 0.3076, 0.2489, 0.5844], ["O", 0.4116, 0.1452, 0.5169], ["Si", 0.1199, 0.1825, 0.4787], ["N", 0.0228, 0.0768, 0.6472], ["Be", 0.9306, 0.124, 0.7764], ["O", 0.0724, 0.1221, 0.7918], ["O", 0.6741, 0.9439, 0.8484], ["O", 0.3467, 0.3714, 0.517], ["Si", 0.6638, 0.4843, 0.9167], ["O", 0.5244, 0.5285, 0.9168], ["Si", 0.1773, 0.4572, 0.9062], ["O", 0.2434, 0.5593, 0.8784], ["O", 0.3754, 0.7351, 0.9172], ["Si", 0.6176, 0.9763, 0.6526], ["O", 0.807, 0.3718, 0.75], ["Si", 0.4568, 0.4208, 0.4876], ["Be", 0.9144, 0.6221, 0.5718], ["Si", 0.1029, 0.9603, 0.6209], ["O", 0.6237, 0.1268, 0.9872], ["N", 0.2356, 0.0214, 0.9362], ["Be", 0.4907, 0.8392, 0.9134], ["Be", 0.8664, 0.7802, 0.4915], ["N", 0.4743, 0.9488, 0.5644], ["O", 0.91, 0.8727, 0.457], ["O", 0.6104, 0.6597, 0.6579], ["Be", 0.7203, 0.1817, 0.5474], ["O", 0.414, 0.1991, 0.8992], ["Be", 0.5037, 0.2894, 0.9253], ["Si", 0.7062, 0.7128, 0.7831], ["O", 0.879, 0.3675, 0.986], ["O", 0.777, 0.2469, 0.4623], ["O", 0.0573, 0.2858, 0.5962], ["Si", 0.1037, 0.6968, 0.6389], ["Be", 0.8863, 0.2657, 0.4964], ["Be", 0.7906, 0.5754, 0.833], ["O", 0.7038, 0.0967, 0.6492], ["Si", 0.2822, 0.701, 0.8812], ["O", 0.1139, 0.9458, 0.8481], ["O", 0.4757, 0.995, 0.6467], ["O", 0.9759, 0.3854, 0.6936], ["O", 0.2611, 0.1352, 0.8408], ["Be", 0.1387, 0.9124, 0.9026], ["O", 0.7791, 0.7333, 0.8284], ["Be", 0.5537, 0.4269, 0.6244], ["Si", 0.6725, 0.4429, 0.7546], ["O", 0.1159, 0.6323, 0.9873], ["Be", 0.906, 0.3344, 0.5765], ["O", 0.3505, 0.7387, 0.838], ["O", 0.0076, 0.2737, 0.4766], ["Be", 0.5483, 0.5549, 0.6801], ["Si", 0.1984, 0.3059, 0.6139], ["Si", 0.31, 0.2366, 0.5356], ["Si", 0.054, 0.5672, 0.8], ["Be", 0.978, 0.2342, 0.9052], ["Si", 0.6374, 0.1998, 0.474], ["Be", 0.0917, 0.0859, 0.93], ["O", 0.6393, 0.3326, 0.9137], ["O", 0.7296, 0.7223, 0.474], ["O", 0.0796, 0.7067, 0.8112], ["O", 0.8275, 0.7725, 0.6685], ["O", 0.0568, 0.9224, 0.576], ["Be", 0.6171, 0.6707, 0.5011], ["Si", 0.3284, 0.5533, 0.6218], ["Be", 0.0112, 0.7967, 0.5633], ["O", 0.5587, 0.7634, 0.9543], ["Si", 0.7995, 0.8617, 0.7073], ["O", 0.5953, 0.1324, 0.4328], ["Si", 0.8881, 0.8849, 0.938], ["O", 0.6439, 0.0994, 0.5118], ["Si", 0.7212, 0.7286, 0.6371], ["O", 0.5639, 0.7513, 0.7921], ["O", 0.6002, 0.602, 0.4246], ["O", 0.2459, 0.0129, 0.6252], ["Be", 0.3907, 0.9904, 0.6096], ["O", 0.7229, 0.5254, 0.9607], ["O", 0.6379, 0.2013, 0.582], ["O", 0.1464, 0.0731, 0.7135], ["O", 0.8701, 0.3033, 0.8854], ["N", 0.7338, 0.5614, 0.7831], ["O", 0.4848, 0.9601, 0.4739], ["O", 0.3897, 0.6008, 0.5788], ["O", 0.232, 0.4618, 0.9519], ["O", 0.1547, 0.7755, 0.8874], ["O", 0.214, 0.3279, 0.8859], ["O", 0.8432, 0.246, 0.5394], ["N", 0.1032, 0.6016, 0.4301], ["Be", 0.5104, 0.6638, 0.9202], ["O", 0.093, 0.8401, 0.6509], ["O", 0.0146, 0.9558, 0.9255], ["O", 0.2189, 0.246, 0.6577], ["Be", 0.8969, 0.3059, 0.7201], ["O", 0.4866, 0.9798, 0.9048], ["O", 0.0543, 0.1457, 0.8801], ["Be", 0.5966, 0.0305, 0.8791], ["O", 0.9859, 0.5534, 0.7525], ["O", 0.7927, 0.9803, 0.959], ["Be", 0.7502, 0.5203, 0.5864], ["O", 0.5703, 0.3211, 0.4885], ["O", 0.6011, 0.4902, 0.7161], ["O", 0.8935, 0.4117, 0.4238], ["O", 0.1905, 0.486, 0.7171], ["Be", 0.1973, 0.1119, 0.6647], ["O", 0.4598, 0.3006, 0.9682], ["O", 0.2243, 0.4524, 0.6133], ["O", 0.6797, 0.1426, 0.8708], ["N", 0.4063, 0.416, 0.4368], ["O", 0.8729, 0.4759, 0.5693], ["Be", 0.3747, 0.0628, 0.9154], ["O", 0.9309, 0.1679, 0.7275]]}, "structure_after_r2scan": {"lattice_angstrom": [[10.88, 0.0, 0.0], [0.0, 10.88, 0.0], [0.0, 0.0, 32.616]], "sites_fractional": [["Si", 0.994, 0.9692, 0.4299], ["Si", 0.2976, 0.3069, 0.4156], ["Si", 0.0035, 0.5076, 0.4078], ["Si", 0.1977, 0.6941, 0.4082], ["Si", 0.5031, 0.0149, 0.4255], ["Si", 0.8081, 0.2965, 0.4136], ["Si", 0.5034, 0.5013, 0.4042], ["Si", 0.7076, 0.7085, 0.4216], ["Si", 0.1352, 0.3777, 0.3728], ["Si", 0.3744, 0.13, 0.3792], ["Si", 0.1182, 0.8735, 0.3792], ["Si", 0.3705, 0.6279, 0.3701], ["Si", 0.6389, 0.3685, 0.3726], ["Si", 0.8908, 0.1189, 0.3823], ["Si", 0.621, 0.876, 0.3833], ["Si", 0.8641, 0.6332, 0.375], ["Si", 0.0057, 0.2443, 0.335], ["Si", 0.248, 0.0016, 0.3365], ["Si", 0.9963, 0.7525, 0.3342], ["Si", 0.249, 0.5005, 0.3299], ["Si", 0.5032, 0.2443, 0.3341], ["Si", 0.7518, 0.0018, 0.3383], ["Si", 0.5026, 0.7591, 0.3344], ["Si", 0.7516, 0.5029, 0.3317], ["Si", 0.125, 0.125, 0.2919], ["Si", 0.375, 0.375, 0.2919], ["Si", 0.125, 0.625, 0.2919], ["Si", 0.375, 0.875, 0.2919], ["Si", 0.625, 0.125, 0.2919], ["Si", 0.875, 0.375, 0.2919], ["Si", 0.625, 0.625, 0.2919], ["Si", 0.875, 0.875, 0.2919], ["Si", 0.0, 0.0, 0.2502], ["Si", 0.25, 0.25, 0.2502], ["Si", 0.0, 0.5, 0.2502], ["Si", 0.25, 0.75, 0.2502], ["Si", 0.5, 0.0, 0.2502], ["Si", 0.75, 0.25, 0.2502], ["Si", 0.5, 0.5, 0.2502], ["Si", 0.75, 0.75, 0.2502], ["Si", 0.125, 0.375, 0.2085], ["Si", 0.375, 0.125, 0.2085], ["Si", 0.125, 0.875, 0.2085], ["Si", 0.375, 0.625, 0.2085], ["Si", 0.625, 0.375, 0.2085], ["Si", 0.875, 0.125, 0.2085], ["Si", 0.625, 0.875, 0.2085], ["Si", 0.875, 0.625, 0.2085], ["Si", 0.0, 0.25, 0.1668], ["Si", 0.25, 0.0, 0.1668], ["Si", 0.0, 0.75, 0.1668], ["Si", 0.25, 0.5, 0.1668], ["Si", 0.5, 0.25, 0.1668], ["Si", 0.75, 0.0, 0.1668], ["Si", 0.5, 0.75, 0.1668], ["Si", 0.75, 0.5, 0.1668], ["Si", 0.125, 0.125, 0.1251], ["Si", 0.375, 0.375, 0.1251], ["Si", 0.125, 0.625, 0.1251], ["Si", 0.375, 0.875, 0.1251], ["Si", 0.625, 0.125, 0.1251], ["Si", 0.875, 0.375, 0.1251], ["Si", 0.625, 0.625, 0.1251], ["Si", 0.875, 0.875, 0.1251], ["Si", 0.0032, 0.9983, 0.0824], ["Si", 0.2503, 0.249, 0.0821], ["Si", 0.0035, 0.4928, 0.0844], ["Si", 0.2532, 0.7493, 0.0805], ["Si", 0.4982, 0.9994, 0.0839], ["Si", 0.7541, 0.2482, 0.0851], ["Si", 0.4988, 0.5016, 0.0815], ["Si", 0.751, 0.7479, 0.0836], ["Si", 0.1244, 0.3707, 0.039], ["Si", 0.3712, 0.1202, 0.0407], ["Si", 0.1274, 0.8794, 0.0381], ["Si", 0.3778, 0.6235, 0.0349], ["Si", 0.6302, 0.3713, 0.0443], ["Si", 0.878, 0.1253, 0.0421], ["Si", 0.6283, 0.877, 0.043], ["Si", 0.8739, 0.6138, 0.0449], ["Si", 0.9795, 0.262, 0.9974], ["Si", 0.2712, 0.9849, 0.9925], ["Si", 0.0113, 0.7248, 0.0063], ["Si", 0.2154, 0.5222, 0.9972], ["Si", 0.5232, 0.2275, 0.0058], ["Si", 0.7292, 0.0257, 0.0029], ["Si", 0.4886, 0.7822, 0.9993], ["Si", 0.7761, 0.4681, 0.0025], ["O", 0.2337, 0.2377, 0.4536], ["O", 0.1667, 0.4744, 0.7978], ["O", 0.8213, 0.8261, 0.8998], ["Be", 0.7392, 0.0727, 0.8342], ["Si", 0.7131, 0.8115, 0.8664], ["O", 0.3819, 0.4733, 0.7663], ["O", 0.9149, 0.9521, 0.7129], ["O", 0.6612, 0.9299, 0.6958], ["Be", 0.1541, 0.1744, 0.7523], ["O", 0.7802, 0.6625, 0.5998], ["Si", 0.1056, 0.0948, 0.835], ["Si", 0.4673, 0.4298, 0.8038], ["O", 0.5875, 0.7307, 0.5475], ["O", 0.6524, 0.8708, 0.6165], ["Si", 0.4977, 0.6975, 0.8341], ["N", 0.5121, 0.563, 0.5041], ["Be", 0.0989, 0.8223, 0.8392], ["Si", 0.5122, 0.5976, 0.5544], ["O", 0.022, 0.4633, 0.9044], ["Be", 0.7239, 0.2599, 0.887], ["O", 0.9164, 0.7417, 0.5327], ["O", 0.5885, 0.3668, 0.7845], ["O", 0.5998, 0.5034, 0.5826], ["Si", 0.9934, 0.0706, 0.6982], ["O", 0.2473, 0.6764, 0.64], ["O", 0.4017, 0.3287, 0.8321], ["O", 0.0179, 0.204, 0.951], ["O", 0.1743, 0.1803, 0.5243], ["Si", 0.6988, 0.2362, 0.6249], ["Si", 0.0472, 0.5187, 0.7077], ["O", 0.0326, 0.6254, 0.6743], ["O", 0.631, 0.3507, 0.6456], ["O", 0.0917, 0.041, 0.4601], ["N", 0.5738, 0.7487, 0.8775], ["O", 0.7723, 0.7976, 0.7493], ["Si", 0.316, 0.2524, 0.8621], ["Si", 0.2443, 0.4251, 0.7576], ["Si", 0.8999, 0.4487, 0.8745], ["O", 0.5019, 0.5486, 0.8312], ["Be", 0.9732, 0.2104, 0.6233], ["O", 0.2376, 0.281, 0.753], ["N", 0.7639, 0.522, 0.8798], ["Si", 0.4889, 0.0311, 0.5204], ["Be", 0.5658, 0.8537, 0.5744], ["O", 0.9248, 0.7703, 0.9683], ["Be", 0.8669, 0.4913, 0.7758], ["O", 0.4404, 0.5048, 0.6474], ["O", 0.0324, 0.6887, 0.5945], ["O", 0.8449, 0.2699, 0.6184], ["O", 0.3819, 0.8838, 0.9891], ["N", 0.9306, 0.4973, 0.8254], ["O", 0.8237, 0.1047, 0.8023], ["O", 0.304, 0.2564, 0.5838], ["O", 0.4077, 0.1534, 0.5158], ["Si", 0.1199, 0.1774, 0.4783], ["N", 0.0188, 0.0858, 0.6467], ["Be", 0.921, 0.1434, 0.7756], ["O", 0.0604, 0.1595, 0.7915], ["O", 0.6763, 0.9462, 0.8492], ["O", 0.3418, 0.3791, 0.5168], ["Si", 0.6596, 0.4849, 0.9168], ["O", 0.5207, 0.5312, 0.9179], ["Si", 0.1722, 0.4621, 0.906], ["O", 0.2247, 0.5775, 0.8811], ["O", 0.3739, 0.7411, 0.9166], ["Si", 0.6124, 0.986, 0.6524], ["O", 0.8054, 0.3805, 0.7486], ["Si", 0.4521, 0.4274, 0.4872], ["Be", 0.9103, 0.6305, 0.5713], ["Si", 0.0989, 0.9693, 0.6204], ["O", 0.6251, 0.1255, 0.9881], ["N", 0.2373, 0.0227, 0.9403], ["Be", 0.4907, 0.8423, 0.914], ["Be", 0.8656, 0.7834, 0.4904], ["N", 0.4683, 0.9575, 0.564], ["O", 0.9105, 0.8764, 0.4567], ["O", 0.6043, 0.6684, 0.6564], ["Be", 0.715, 0.1873, 0.5472], ["O", 0.405, 0.2007, 0.8988], ["Be", 0.4982, 0.2886, 0.9247], ["Si", 0.7068, 0.717, 0.7831], ["O", 0.8769, 0.3662, 0.986], ["O", 0.7717, 0.25, 0.4625], ["O", 0.0535, 0.2943, 0.5954], ["Si", 0.0994, 0.7067, 0.6395], ["Be", 0.8816, 0.2618, 0.4961], ["Be", 0.7892, 0.5765, 0.8331], ["O", 0.6991, 0.1066, 0.6499], ["Si", 0.28, 0.7135, 0.8799], ["O", 0.0835, 0.9534, 0.8287], ["O", 0.4708, 0.0058, 0.6464], ["O", 0.9788, 0.3968, 0.6941], ["O", 0.2515, 0.1352, 0.8403], ["Be", 0.1535, 0.9082, 0.9187], ["O", 0.7802, 0.7355, 0.8285], ["Be", 0.5488, 0.4362, 0.6231], ["Si", 0.6707, 0.4506, 0.7536], ["O", 0.1163, 0.6328, 0.9871], ["Be", 0.8993, 0.3427, 0.5757], ["O", 0.3536, 0.7374, 0.8371], ["O", 0.0009, 0.2591, 0.4753], ["Be", 0.5446, 0.5636, 0.6792], ["Si", 0.1947, 0.3146, 0.613], ["Si", 0.3055, 0.2436, 0.5349], ["Si", 0.0533, 0.5683, 0.8021], ["Be", 0.9746, 0.2314, 0.9045], ["Si", 0.6311, 0.2076, 0.4741], ["Be", 0.091, 0.0879, 0.93], ["O", 0.6338, 0.3334, 0.9134], ["O", 0.7289, 0.7251, 0.4732], ["O", 0.0814, 0.7037, 0.8164], ["O", 0.8211, 0.7802, 0.6681], ["O", 0.0512, 0.9301, 0.5759], ["Be", 0.614, 0.6771, 0.4998], ["Si", 0.3239, 0.5626, 0.6213], ["Be", 0.0078, 0.8035, 0.5632], ["O", 0.5565, 0.7652, 0.9548], ["Si", 0.7937, 0.8693, 0.7069], ["O", 0.5868, 0.1408, 0.4332], ["Si", 0.8892, 0.8834, 0.9392], ["O", 0.6384, 0.1064, 0.5119], ["Si", 0.7153, 0.7385, 0.6361], ["O", 0.5642, 0.7521, 0.7927], ["O", 0.5985, 0.6031, 0.4251], ["O", 0.241, 0.023, 0.6247], ["Be", 0.3867, 0.0017, 0.6089], ["O", 0.7206, 0.5239, 0.9608], ["O", 0.6338, 0.2075, 0.5821], ["O", 0.1376, 0.0853, 0.7139], ["O", 0.8656, 0.3006, 0.8851], ["N", 0.7334, 0.5661, 0.7829], ["O", 0.4801, 0.9654, 0.4735], ["O", 0.3851, 0.6128, 0.5786], ["O", 0.2292, 0.4598, 0.9516], ["O", 0.1674, 0.8117, 0.8843], ["O", 0.2121, 0.338, 0.8827], ["O", 0.8383, 0.2518, 0.5395], ["N", 0.1018, 0.6044, 0.4321], ["Be", 0.5088, 0.6668, 0.9205], ["O", 0.0901, 0.8502, 0.651], ["O", 0.0196, 0.9526, 0.9296], ["O", 0.2137, 0.2564, 0.657], ["Be", 0.8941, 0.3171, 0.7181], ["O", 0.4863, 0.9831, 0.9056], ["O", 0.051, 0.1385, 0.8804], ["Be", 0.5942, 0.0321, 0.8787], ["O", 0.9857, 0.5612, 0.754], ["O", 0.7944, 0.9793, 0.96], ["Be", 0.7441, 0.5308, 0.5852], ["O", 0.5676, 0.3297, 0.4895], ["O", 0.5992, 0.5011, 0.7155], ["O", 0.8936, 0.4143, 0.4263], ["O", 0.1913, 0.5006, 0.7183], ["Be", 0.1903, 0.1229, 0.6645], ["O", 0.4576, 0.2933, 0.968], ["O", 0.2207, 0.4614, 0.6121], ["O", 0.6704, 0.1473, 0.8689], ["N", 0.4041, 0.417, 0.4363], ["O", 0.8675, 0.4845, 0.5692], ["Be", 0.3734, 0.065, 0.9166], ["O", 0.9214, 0.1784, 0.7255]]}, "definitions": "The barrier for holes is the channel's valence edge less the insulator's, and that for electrons is the insulator's conduction edge less the channel's. By our own rule, the glass's valence edge passes over one filled level for every 20 anions, which in oxides usually puts it 0.2 to 0.7 eV under the highest, and with nitrogen can put it further. Its conduction edge passes over up to as many empty levels that are spread over fewer than ten atoms.", "run_times": ["r²SCAN and HSE06 on the channel's crystal in our DFT code (8 atoms): 26 s on 16 vCPUs (Intel Xeon).", "melt, quench and vibrations of the glass with PET-MAD, 6 runs (131 atoms): 1,897 to 3,023 s each on 4 vCPUs (AMD EPYC, Intel Xeon).", "r²SCAN relaxation of the glass in our DFT code, 6 runs (131 atoms): 101 to 487 s each on 16 vCPUs (AMD EPYC, Intel Xeon).", "levels of the glass in our DFT code, once with HSE06 and twice with dielectric-dependent PBE0, 6 runs (131 atoms): 268 to 465 s each on 16 vCPUs (AMD EPYC, Intel Xeon).", "melt and quench of the insulator on the channel with PET-MAD, 10 runs (249 atoms): 627 to 3,431 s each on 16 vCPUs (AMD EPYC, Intel Xeon).", "r²SCAN relaxation of the stack in our DFT code, 10 runs (249 atoms): 78 to 271 s each on 16 vCPUs (AMD EPYC, Intel Xeon)."]}